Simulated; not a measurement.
{"formula": "Ba2FeO4", "space_group": "P2_1/c", "property": "phonon spectrum", "method": {"name": "harmonic phonons by finite displacements in r²SCAN+U", "program": "The DFT code for the forces and phonopy 4.13 for the interpolation, with our own scripts for the force constants and sums", "known_error": "In our tests of r²SCAN on magnetic insulators, mostly with a U, the highest optical frequency at Γ, without any longitudinal shift, was typically 1% from the measured one and at worst 35% (17 crystals), and the entropy, which lacks the spins' part, up to 22% too low (4)."}, "notes": ["The force constants are from frozen waves at 8 distinct wavevectors, on a superlattice that is at least 12 Å across.", "The LO–TO splitting is from Born charges and ε∞ found by perturbation theory with PBEsol+U, on the crystal as relaxed in PBEsol+U, with a U of 3.5 eV on Fe, so the longitudinal modes and the highest frequency are less sure than the rest.", "The optical frequencies at Γ are without the shift of the longitudinal modes.", "The sums over the modes are given whether or not the crystal survives to each temperature, and leave out anharmonicity, thermal expansion and the spins' part.", "An instability between the calculated wavevectors could be missed, as could a weak one to a uniform strain.", "The Debye temperature is that of a Debye spectrum with the same mean frequency, and can lie far from the usual one, which rests on the sound waves.", "The dispersion's lines are in the reciprocal axes of the conventional cell, and run from Γ up to the wave that doubles the primitive cell. A point with * is interpolated, which is least sure for the lowest branches, and can make a real mode imaginary. At ζ = 0 the longitudinal modes have their shift for that direction.", "Wavevectors q are in the reciprocal axes of the conventional cell.", "The remaining notes are on the crystal's structure and ground state.", "A real form can lie above another if it is made at high pressure or temperature. DFT can also misrank two forms, as r²SCAN puts rutile above anatase, and hcp Co above bcc.", "In our tests on oxides, the gap in r²SCAN with a U missed measured ones by 0.5 eV on average, and was about as often too wide as too narrow.", "r²SCAN+U can choose the wrong magnetic order, or give one to a crystal that really has none."], "structure": {"cell": {"a": 6.136, "b": 7.672, "c": 11.484, "beta": 118.31}, "sites": [["Ba", "4e", 0.0251, 0.0065, 0.3032], ["Ba", "4e", 0.3213, 0.6536, 0.5782], ["Fe", "4e", 0.3414, 0.2218, 0.5836], ["O", "4e", 0.1294, 0.1871, 0.1324], ["O", "4e", 0.2429, 0.1639, 0.929], ["O", "4e", 0.3114, 0.5056, 0.1016], ["O", "4e", 0.3326, 0.7433, 0.3387]], "relaxed_in": "r²SCAN+U (U = 2.5 eV on Fe)", "starting_structure": "a measured one from the Crystallography Open Database"}, "values": {"has_imaginary_modes": false, "highest_frequency_cm-1": 729, "optical_frequencies_at_gamma_cm-1": [55, 56, 66, 68, 73, 75, 77, 82, 83, 86, 87, 87, 91, 93, 98, 100, 102, 106, 106, 108, 120, 127, 127, 131, 139, 142, 145, 145, 146, 151, 152, 153, 156, 156, 158, 163, 165, 168, 171, 174, 181, 182, 193, 197, 207, 236, 244, 245, 256, 287, 292, 310, 312, 316, 321, 330, 332, 334, 334, 337, 339, 348, 360, 363, 371, 582, 599, 600, 623, 625, 626, 628, 641, 642, 653, 654, 656, 688, 689, 692, 700], "highest_longitudinal_frequency_at_gamma_cm-1": 724, "frequencies_at_zone_boundary_cm-1": {"q = (1/2, 0, 0)": [19, 38, 51, 57, 61, 61, 65, 66, 71, 73, 76, 78, 84, 84, 84, 90, 92, 96, 99, 100, 106, 114, 116, 116, 123, 126, 132, 138, 138, 141, 148, 149, 156, 156, 156, 159, 166, 167, 170, 173, 174, 176, 187, 191, 207, 210, 212, 213, 231, 238, 246, 249, 264, 266, 287, 287, 327, 329, 329, 330, 336, 339, 356, 363, 377, 377, 379, 386, 584, 586, 594, 595, 633, 638, 641, 650, 663, 666, 681, 681, 688, 688, 716, 728], "q = (0, 0, 1/2)": [35, 35, 37, 37, 57, 57, 76, 76, 79, 79, 85, 85, 89, 89, 92, 92, 96, 96, 97, 97, 101, 101, 114, 114, 131, 131, 135, 135, 145, 145, 147, 147, 153, 153, 155, 155, 158, 158, 170, 170, 171, 171, 175, 175, 199, 199, 200, 200, 235, 235, 266, 266, 302, 302, 312, 312, 319, 319, 333, 333, 336, 336, 343, 343, 344, 344, 370, 370, 590, 590, 623, 623, 628, 628, 643, 643, 652, 652, 660, 660, 688, 688, 697, 697], "q = (1/2, 0, 1/2)": [37, 37, 50, 50, 61, 61, 63, 63, 72, 72, 73, 73, 78, 78, 89, 89, 96, 96, 101, 101, 115, 115, 117, 117, 131, 131, 132, 132, 146, 146, 147, 147, 154, 154, 157, 157, 166, 166, 168, 168, 178, 178, 185, 185, 203, 203, 214, 214, 240, 240, 246, 246, 266, 266, 287, 287, 329, 329, 330, 330, 337, 337, 358, 358, 376, 376, 380, 380, 584, 584, 596, 596, 637, 637, 647, 647, 660, 660, 679, 679, 689, 689, 725, 725], "q = (0, 1/2, 0)": [45, 45, 52, 52, 61, 61, 72, 72, 78, 78, 82, 82, 88, 88, 98, 98, 100, 100, 103, 103, 111, 111, 118, 118, 128, 128, 132, 132, 143, 143, 145, 145, 149, 149, 155, 155, 163, 163, 169, 169, 175, 175, 183, 183, 195, 195, 207, 207, 237, 237, 261, 261, 289, 289, 316, 316, 320, 320, 324, 324, 335, 335, 339, 339, 348, 348, 356, 356, 586, 586, 622, 622, 624, 624, 630, 630, 648, 648, 685, 685, 691, 691, 713, 713], "q = (1/2, 1/2, 0)": [48, 48, 55, 55, 65, 65, 71, 71, 75, 75, 81, 81, 88, 88, 91, 91, 97, 97, 100, 100, 110, 110, 125, 125, 132, 132, 137, 137, 141, 141, 147, 147, 151, 151, 155, 155, 162, 162, 170, 170, 178, 178, 179, 179, 209, 209, 213, 213, 245, 245, 250, 250, 277, 277, 281, 281, 326, 326, 330, 330, 342, 342, 345, 345, 369, 369, 370, 370, 588, 588, 592, 592, 635, 635, 644, 644, 685, 685, 687, 687, 695, 695, 705, 705], "q = (1/2, 1/2, 1/2)": [50, 50, 54, 54, 58, 58, 71, 71, 71, 71, 80, 80, 90, 90, 91, 91, 103, 103, 104, 104, 110, 110, 122, 122, 132, 132, 139, 139, 142, 142, 146, 146, 153, 153, 154, 154, 165, 165, 171, 171, 174, 174, 181, 181, 206, 206, 210, 210, 249, 249, 250, 250, 276, 276, 280, 280, 331, 331, 332, 332, 339, 339, 349, 349, 363, 363, 368, 368, 588, 588, 592, 592, 639, 639, 641, 641, 684, 684, 686, 686, 700, 700, 705, 705], "q = (0, 1/2, 1/2)": [57, 57, 59, 59, 60, 60, 62, 62, 78, 78, 85, 85, 89, 89, 90, 90, 100, 100, 102, 102, 119, 119, 119, 119, 125, 125, 135, 135, 143, 143, 143, 143, 151, 151, 152, 152, 164, 164, 167, 167, 178, 178, 180, 180, 196, 196, 202, 202, 243, 243, 259, 259, 296, 296, 316, 316, 319, 319, 324, 324, 338, 338, 342, 342, 344, 344, 348, 348, 591, 591, 620, 620, 626, 626, 629, 629, 655, 655, 681, 681, 691, 691, 707, 707]}, "dispersion_cm-1": {"(ζ, 0, 0)": {"ζ = 0": [0, 0, 0, 55, 57, 66, 68, 73, 75, 77, 82, 83, 87, 87, 87, 93, 94, 98, 102, 103, 106, 108, 111, 120, 127, 127, 131, 142, 145, 145, 145, 146, 152, 153, 155, 156, 158, 163, 165, 167, 168, 174, 181, 182, 190, 193, 207, 219, 236, 244, 245, 264, 287, 293, 310, 312, 316, 321, 330, 332, 334, 334, 337, 343, 348, 360, 363, 371, 582, 599, 601, 625, 626, 628, 641, 642, 651, 654, 656, 688, 689, 692, 700, 707], "ζ = 1/4*": [32, 34, 43, 55, 58, 63, 65, 66, 72, 73, 82, 83, 84, 85, 87, 91, 92, 98, 101, 102, 106, 111, 114, 119, 122, 128, 132, 140, 140, 145, 146, 151, 151, 153, 155, 160, 161, 164, 165, 170, 170, 181, 184, 190, 198, 198, 206, 210, 235, 236, 252, 253, 282, 285, 291, 294, 321, 329, 331, 332, 337, 343, 346, 348, 362, 369, 374, 377, 582, 593, 598, 603, 634, 636, 639, 650, 657, 657, 671, 683, 688, 689, 705, 721], "ζ = 1/2": [19, 38, 51, 57, 61, 61, 65, 66, 71, 73, 76, 78, 84, 84, 84, 90, 92, 96, 99, 100, 106, 114, 116, 116, 123, 126, 132, 138, 138, 141, 148, 149, 156, 156, 156, 159, 166, 167, 170, 173, 174, 176, 187, 191, 207, 210, 212, 213, 231, 238, 246, 249, 264, 266, 287, 287, 327, 329, 329, 330, 336, 339, 356, 363, 377, 377, 379, 386, 584, 586, 594, 595, 633, 638, 641, 650, 663, 666, 681, 681, 688, 688, 716, 728]}, "(0, ζ, 0)": {"ζ = 0": [0, 0, 0, 55, 56, 66, 68, 73, 75, 77, 82, 83, 87, 87, 87, 91, 93, 98, 100, 102, 106, 107, 108, 120, 127, 127, 131, 139, 142, 145, 146, 151, 152, 152, 153, 156, 158, 160, 163, 168, 171, 172, 181, 182, 192, 197, 207, 221, 236, 244, 245, 256, 287, 292, 310, 316, 320, 325, 331, 332, 334, 337, 339, 348, 354, 360, 363, 371, 582, 599, 599, 623, 626, 626, 628, 641, 649, 653, 656, 688, 689, 690, 692, 724], "ζ = 1/4*": [24, 27, 48, 57, 60, 66, 69, 71, 75, 75, 82, 83, 84, 87, 90, 95, 97, 101, 103, 103, 106, 111, 112, 123, 128, 130, 131, 133, 141, 145, 146, 148, 149, 149, 152, 157, 160, 161, 167, 167, 172, 175, 182, 183, 193, 199, 206, 216, 236, 241, 255, 256, 284, 293, 313, 316, 320, 325, 327, 329, 335, 336, 342, 343, 349, 359, 360, 360, 583, 591, 610, 623, 625, 626, 627, 639, 648, 649, 672, 689, 689, 692, 696, 722], "ζ = 1/2": [45, 45, 52, 52, 61, 61, 72, 72, 78, 78, 82, 82, 88, 88, 98, 98, 100, 100, 103, 103, 111, 111, 118, 118, 128, 128, 132, 132, 143, 143, 145, 145, 149, 149, 155, 155, 163, 163, 169, 169, 175, 175, 183, 183, 195, 195, 207, 207, 237, 237, 261, 261, 289, 289, 316, 316, 320, 320, 324, 324, 335, 335, 339, 339, 348, 348, 356, 356, 586, 586, 622, 622, 624, 624, 630, 630, 648, 648, 685, 685, 691, 691, 713, 713]}, "(0, 0, ζ)": {"ζ = 0": [0, 0, 0, 55, 56, 66, 68, 73, 75, 77, 82, 83, 87, 87, 87, 93, 98, 100, 102, 105, 106, 108, 109, 120, 127, 127, 137, 142, 145, 145, 146, 146, 152, 153, 156, 156, 158, 163, 163, 165, 168, 174, 181, 182, 189, 193, 207, 210, 236, 244, 245, 279, 287, 305, 310, 312, 319, 321, 330, 332, 334, 334, 337, 339, 348, 360, 365, 371, 582, 599, 622, 625, 626, 628, 641, 642, 650, 654, 656, 659, 688, 690, 692, 700], "ζ = 1/4*": [18, 19, 33, 50, 50, 65, 70, 75, 76, 80, 84, 85, 86, 89, 90, 93, 98, 98, 100, 101, 103, 104, 110, 122, 124, 131, 135, 141, 143, 145, 146, 149, 150, 153, 156, 156, 157, 160, 165, 168, 169, 175, 178, 180, 193, 194, 205, 207, 235, 237, 255, 274, 294, 307, 307, 313, 319, 320, 332, 332, 334, 336, 338, 339, 347, 354, 368, 371, 584, 596, 623, 624, 627, 628, 642, 643, 651, 653, 658, 660, 688, 689, 694, 699], "ζ = 1/2": [35, 35, 37, 37, 57, 57, 76, 76, 79, 79, 85, 85, 89, 89, 92, 92, 96, 96, 97, 97, 101, 101, 114, 114, 131, 131, 135, 135, 145, 145, 147, 147, 153, 153, 155, 155, 158, 158, 170, 170, 171, 171, 175, 175, 199, 199, 200, 200, 235, 235, 266, 266, 302, 302, 312, 312, 319, 319, 333, 333, 336, 336, 343, 343, 344, 344, 370, 370, 590, 590, 623, 623, 628, 628, 643, 643, 652, 652, 660, 660, 688, 688, 697, 697]}}, "density_of_states": {"bin_width_cm-1": 40, "percent_of_modes": [1, 11, 15, 15, 11, 5, 5, 4, 11, 3, 0, 0, 0, 0, 4, 4, 5, 6, 0]}, "mean_frequency_cm-1": 269, "mean_frequency_by_element_cm-1": {"Ba": 98, "Fe": 314, "O": 343}, "debye_temperature_of_the_mean_frequency_K": 516, "widest_gap_cm-1": 194, "branch_groups": [{"branches": 48, "range_cm-1": [0, 221], "kinetic_energy_percent": {"Ba": 49, "O": 37, "Fe": 13}}, {"branches": 20, "range_cm-1": [231, 386], "kinetic_energy_percent": {"O": 86, "Fe": 13}}, {"branches": 16, "range_cm-1": [580, 729], "kinetic_energy_percent": {"O": 80, "Fe": 20}}], "zero_point_energy_meV_per_atom": 50.0, "vibrational_free_energy_meV_per_atom": {"50 K": 49, "100 K": 46, "200 K": 30, "298 K": 5, "600 K": -110, "1000 K": -320}, "vibrational_entropy_J_per_K_mol_atoms": {"50 K": 3.3, "100 K": 9.7, "200 K": 20.4, "298 K": 28.2, "600 K": 43.9, "1000 K": 56.3}, "isochoric_heat_capacity_J_per_K_mol_atoms": {"50 K": 6.2, "100 K": 12.4, "200 K": 18.2, "298 K": 20.9, "600 K": 23.7, "1000 K": 24.5}, "isochoric_specific_heat_at_298_K_J_per_g_K": 0.371, "mean_on_site_force_constant_N_per_m": {"Ba": 94, "Fe": 473, "O": 150}, "rms_displacement_along_one_axis_at_298_K_Å": {"Ba": 0.099, "Fe": 0.081, "O": 0.123}, "rms_displacement_along_one_axis_at_0_K_Å": {"Ba": 0.039, "Fe": 0.04, "O": 0.068}, "rms_displacement_by_axis_at_298_K_Å": {"Ba": {"a": 0.107, "b": 0.09, "c": 0.096}, "Fe": {"a": 0.082, "b": 0.078, "c": 0.083}, "O": {"a": 0.12, "b": 0.114, "c": 0.127}}}, "ground_state": {"method": "r²SCAN+U", "program": "dft", "energy_above_hull_meV_per_atom": 34, "magnetic_order": "antiferromagnetic"}, "notes_on_the_results": {"notes": ["The zone's boundary is listed only where a wave doubles the cell. The softest mode there has 66% of its kinetic energy on Ba and 33% on O. O moves furthest.", "The forces are those of its calculated antiferromagnetic order at 0 K.", "The remaining notes are on the crystal's structure and ground state.", "The crystal lies 34 meV per atom above another structure of this formula, one from our own calculations in space group Cmce."]}, "run_times": {"this_property": ["r²SCAN+U single point, 190 runs (spin-polarised): from 79 s (56 atoms, 32 k-points) to 8.9 min (112 atoms, 16 k-points) on 16 vCPUs, summing to 13 h.", "PBEsol+U single point, 3 runs (56 atoms, spin-polarised): from 22 s (12 k-points) to 37 s (48 k-points) on 16 vCPUs (AMD EPYC), summing to 88 s.", "PBEsol+U search for the lowest filling of the orbitals (56 atoms, 4 k-points, spin-polarised, light settings): 38 s on 4 vCPUs (AMD EPYC).", "PBEsol+U relaxation (56 atoms, 12 k-points, spin-polarised, 8 steps): 54 s on 16 vCPUs (AMD EPYC).", "PBEsol+U single point with band energies, 2 runs (56 atoms, 48 k-points, spin-polarised): 58 s (bands at 17 k-points) and 81 s (bands at 44 k-points) on 16 vCPUs (AMD EPYC).", "PBEsol+U DFPT permittivity and Born charges with their ground state (56 atoms, 24 k-points, 96-point k-mesh for the field's response in a reduced basis, spin-polarised): 29 min on 32 vCPUs (AMD EPYC).", "phonopy, phonon spectrum and thermal properties from given force constants (28 atoms): 7 s on 4 vCPUs (AMD EPYC).", "phonopy, phonon density of states from given force constants (28 atoms): 4 s on 4 vCPUs (AMD EPYC).", "phonopy, phonon dispersion from given force constants (28 atoms): 2 s on 4 vCPUs (AMD EPYC).", "Together these used 219 vCPU-hours."]}}